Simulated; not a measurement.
{"series": "Core levels after adsorption of AlHMe2 on hydroxylated SiO₂", "what_changes": "its form and face", "about": "These values are gathered from the members' own records, and the series may have further members that aren't given here. A pair of members is compared in the methods that have both. The methods disagree on it if two put it in opposite orders, each by more than any stated margin, and it's otherwise too close to tell if one is within that margin. Signs are counted likewise. A percentage is null where the mean size is within the margin. Agreement between methods doesn't show that they're right.", "quantities": [{"quantity": "Al 2p3/2 binding energy from the clean face's vacuum level, in eV", "methods_and_checks": ["Plane-wave PAW DFT in VASP 6.6.1, as the difference of total energies with and without a core hole, corrected on a surface for the hole's periodic images. Each functional takes the same structure, which r²SCAN+rVV10 in our DFT code relaxed, mostly from a learned potential's proposal. Each element's binding energies are tied to one measured line, so the functionals' agreement on their size shows little, and it's their changes between members that test them. The runs have a frozen core, and on our test molecules r²SCAN's 2p shifts of Al, Si, P and S were on average 6 to 7% larger than all-electron PySCF's, by up to 0.6 eV, and some metals' were off by as large a share or more. A small shift whose initial- and final-state parts nearly cancel can be off by a larger one. A member with unlike atoms of an element gives the sort that its note names. Unless the quantity names an element, that atom can be of another element from one member to the next, as the one that binds comes first. Outside metals each face has its own zero, its vacuum level, so a change of binding energy between faces includes that of their potentials, and spectra wouldn't show it as it stands. Members can differ in their site and coverage, and their own records have the known errors."], "members": [{"member": "α-cristobalite SiO₂(101) with 4.9 single silanols per nm²", "note": "2p3/2 of Al in AlHMe2, bonded to H and 2 C, and to O of the surface; its sort is unchecked against measurements", "r²SCAN": 78.68, "HSE06": 78.63, "PBEsol": 78.6}, {"member": "amorphous SiO₂ with 4.1 OH per nm²", "note": "2p3/2 of Al in AlHMe2, bonded to H and 2 C, and to O of the surface; its sort is unchecked against measurements", "r²SCAN": 78.17, "HSE06": 78.12, "PBEsol": 78.09}], "agreement": {"margin": 0.1, "all methods": {"on_each_member's_sign": {"agree": 2, "disagree": 0}, "on_each_pair's_order": {"agree": 1, "disagree": 0}}, "HSE06 against r²SCAN": {"on_each_member's_sign": {"agree": 2, "disagree": 0}, "on_each_pair's_order": {"agree": 1, "disagree": 0}, "mean_difference": -0.05, "mean_absolute_difference_as_percent_of_the_mean_size": 0.1, "mean_absolute_difference_in_changes_between_members_as_percent_of_their_mean_size": 0.0}, "PBEsol against r²SCAN": {"on_each_member's_sign": {"agree": 2, "disagree": 0}, "on_each_pair's_order": {"agree": 1, "disagree": 0}, "mean_difference": -0.08, "mean_absolute_difference_as_percent_of_the_mean_size": 0.1, "mean_absolute_difference_in_changes_between_members_as_percent_of_their_mean_size": 0.0}}}, {"quantity": "shift from free AlHMe2's Al bonded to H and 2 C, in eV", "methods_and_checks": ["Plane-wave PAW DFT in VASP 6.6.1, as the difference of total energies with and without a core hole, corrected on a surface for the hole's periodic images. Each functional takes the same structure, which r²SCAN+rVV10 in our DFT code relaxed, mostly from a learned potential's proposal. Each element's binding energies are tied to one measured line, so the functionals' agreement on their size shows little, and it's their changes between members that test them. The runs have a frozen core, and on our test molecules r²SCAN's 2p shifts of Al, Si, P and S were on average 6 to 7% larger than all-electron PySCF's, by up to 0.6 eV, and some metals' were off by as large a share or more. A small shift whose initial- and final-state parts nearly cancel can be off by a larger one. A member with unlike atoms of an element gives the sort that its note names. Unless the quantity names an element, that atom can be of another element from one member to the next, as the one that binds comes first. Outside metals each face has its own zero, its vacuum level, so a change of binding energy between faces includes that of their potentials, and spectra wouldn't show it as it stands. Members can differ in their site and coverage, and their own records have the known errors."], "members": [{"member": "α-cristobalite SiO₂(101) with 4.9 single silanols per nm²", "note": "2p3/2 of Al in AlHMe2, bonded to H and 2 C, and to O of the surface; counted from free AlHMe2's Al bonded to H and 2 C; its sort is unchecked against measurements", "r²SCAN": -1.12, "HSE06": -1.13, "PBEsol": -1.18}, {"member": "amorphous SiO₂ with 4.1 OH per nm²", "note": "2p3/2 of Al in AlHMe2, bonded to H and 2 C, and to O of the surface; counted from free AlHMe2's Al bonded to H and 2 C; its sort is unchecked against measurements", "r²SCAN": -1.63, "HSE06": -1.64, "PBEsol": -1.69}], "agreement": {"margin": 0.1, "all methods": {"on_each_member's_sign": {"agree": 2, "disagree": 0}, "on_each_pair's_order": {"agree": 1, "disagree": 0}}, "HSE06 against r²SCAN": {"on_each_member's_sign": {"agree": 2, "disagree": 0}, "on_each_pair's_order": {"agree": 1, "disagree": 0}, "mean_difference": -0.01, "mean_absolute_difference_as_percent_of_the_mean_size": 0.7, "mean_absolute_difference_in_changes_between_members_as_percent_of_their_mean_size": 0.0}, "PBEsol against r²SCAN": {"on_each_member's_sign": {"agree": 2, "disagree": 0}, "on_each_pair's_order": {"agree": 1, "disagree": 0}, "mean_difference": -0.06, "mean_absolute_difference_as_percent_of_the_mean_size": 4.4, "mean_absolute_difference_in_changes_between_members_as_percent_of_their_mean_size": 0.0}}}, {"quantity": "C 1s binding energy from the clean face's vacuum level, in eV", "methods_and_checks": ["Plane-wave PAW DFT in VASP 6.6.1, as the difference of total energies with and without a core hole, corrected on a surface for the hole's periodic images. Each functional takes the same structure, which r²SCAN+rVV10 in our DFT code relaxed, mostly from a learned potential's proposal. Each element's binding energies are tied to one measured line, so the functionals' agreement on their size shows little, and it's their changes between members that test them. The runs have a frozen core, and on our test molecules r²SCAN's 2p shifts of Al, Si, P and S were on average 6 to 7% larger than all-electron PySCF's, by up to 0.6 eV, and some metals' were off by as large a share or more. A small shift whose initial- and final-state parts nearly cancel can be off by a larger one. A member with unlike atoms of an element gives the sort that its note names. Unless the quantity names an element, that atom can be of another element from one member to the next, as the one that binds comes first. Outside metals each face has its own zero, its vacuum level, so a change of binding energy between faces includes that of their potentials, and spectra wouldn't show it as it stands. Members can differ in their site and coverage, and their own records have the known errors."], "members": [{"member": "α-cristobalite SiO₂(101) with 4.9 single silanols per nm²", "note": "1s of C in AlHMe2, bonded to 3 H and Al; its sort is unchecked against measurements", "r²SCAN": 288.63, "HSE06": 288.65, "PBEsol": 288.7}, {"member": "amorphous SiO₂ with 4.1 OH per nm²", "note": "1s of C in AlHMe2, bonded to 3 H and Al; its sort is unchecked against measurements", "r²SCAN": 288.35, "HSE06": 288.38, "PBEsol": 288.44}], "agreement": {"margin": 0.1, "all methods": {"on_each_member's_sign": {"agree": 2, "disagree": 0}, "on_each_pair's_order": {"agree": 1, "disagree": 0}}, "HSE06 against r²SCAN": {"on_each_member's_sign": {"agree": 2, "disagree": 0}, "on_each_pair's_order": {"agree": 1, "disagree": 0}, "mean_difference": 0.025, "mean_absolute_difference_as_percent_of_the_mean_size": 0.0, "mean_absolute_difference_in_changes_between_members_as_percent_of_their_mean_size": 3.6}, "PBEsol against r²SCAN": {"on_each_member's_sign": {"agree": 2, "disagree": 0}, "on_each_pair's_order": {"agree": 1, "disagree": 0}, "mean_difference": 0.08, "mean_absolute_difference_as_percent_of_the_mean_size": 0.0, "mean_absolute_difference_in_changes_between_members_as_percent_of_their_mean_size": 7.1}}}, {"quantity": "shift from free AlHMe2's C bonded to 3 H and Al, in eV", "methods_and_checks": ["Plane-wave PAW DFT in VASP 6.6.1, as the difference of total energies with and without a core hole, corrected on a surface for the hole's periodic images. Each functional takes the same structure, which r²SCAN+rVV10 in our DFT code relaxed, mostly from a learned potential's proposal. Each element's binding energies are tied to one measured line, so the functionals' agreement on their size shows little, and it's their changes between members that test them. The runs have a frozen core, and on our test molecules r²SCAN's 2p shifts of Al, Si, P and S were on average 6 to 7% larger than all-electron PySCF's, by up to 0.6 eV, and some metals' were off by as large a share or more. A small shift whose initial- and final-state parts nearly cancel can be off by a larger one. A member with unlike atoms of an element gives the sort that its note names. Unless the quantity names an element, that atom can be of another element from one member to the next, as the one that binds comes first. Outside metals each face has its own zero, its vacuum level, so a change of binding energy between faces includes that of their potentials, and spectra wouldn't show it as it stands. Members can differ in their site and coverage, and their own records have the known errors."], "members": [{"member": "α-cristobalite SiO₂(101) with 4.9 single silanols per nm²", "note": "1s of C in AlHMe2, bonded to 3 H and Al; counted from free AlHMe2's C bonded to 3 H and Al; its sort is unchecked against measurements", "r²SCAN": -1.02, "HSE06": -1.02, "PBEsol": -1.04}, {"member": "amorphous SiO₂ with 4.1 OH per nm²", "note": "1s of C in AlHMe2, bonded to 3 H and Al; counted from free AlHMe2's C bonded to 3 H and Al; its sort is unchecked against measurements", "r²SCAN": -1.31, "HSE06": -1.3, "PBEsol": -1.31}], "agreement": {"margin": 0.1, "all methods": {"on_each_member's_sign": {"agree": 2, "disagree": 0}, "on_each_pair's_order": {"agree": 1, "disagree": 0}}, "HSE06 against r²SCAN": {"on_each_member's_sign": {"agree": 2, "disagree": 0}, "on_each_pair's_order": {"agree": 1, "disagree": 0}, "mean_difference": 0.005, "mean_absolute_difference_as_percent_of_the_mean_size": 0.4, "mean_absolute_difference_in_changes_between_members_as_percent_of_their_mean_size": 3.4}, "PBEsol against r²SCAN": {"on_each_member's_sign": {"agree": 2, "disagree": 0}, "on_each_pair's_order": {"agree": 1, "disagree": 0}, "mean_difference": -0.01, "mean_absolute_difference_as_percent_of_the_mean_size": 0.9, "mean_absolute_difference_in_changes_between_members_as_percent_of_their_mean_size": 6.9}}}, {"quantity": "shift from the substrate's own line, of a surface atom that the species has changed, in eV", "methods_and_checks": ["Plane-wave PAW DFT in VASP 6.6.1, as the difference of total energies with and without a core hole, corrected on a surface for the hole's periodic images. Each functional takes the same structure, which r²SCAN+rVV10 in our DFT code relaxed, mostly from a learned potential's proposal. Each element's binding energies are tied to one measured line, so the functionals' agreement on their size shows little, and it's their changes between members that test them. The runs have a frozen core, and on our test molecules r²SCAN's 2p shifts of Al, Si, P and S were on average 6 to 7% larger than all-electron PySCF's, by up to 0.6 eV, and some metals' were off by as large a share or more. A small shift whose initial- and final-state parts nearly cancel can be off by a larger one. A member with unlike atoms of an element gives the sort that its note names. Unless the quantity names an element, that atom can be of another element from one member to the next, as the one that binds comes first. Outside metals each face has its own zero, its vacuum level, so a change of binding energy between faces includes that of their potentials, and spectra wouldn't show it as it stands. Members can differ in their site and coverage, and their own records have the known errors."], "members": [{"member": "α-cristobalite SiO₂(101) with 4.9 single silanols per nm²", "note": "1s of surface O bonded to H and Si, and to Al of the species; its sort is unchecked against measurements", "r²SCAN": 1.94, "HSE06": 1.93, "PBEsol": 1.85}, {"member": "amorphous SiO₂ with 4.1 OH per nm²", "note": "1s of surface O bonded to H and Si, and to Al of the species; its sort is unchecked against measurements", "r²SCAN": 0.68, "HSE06": 0.71, "PBEsol": 0.66}], "agreement": {"margin": 0.1, "all methods": {"on_each_member's_sign": {"agree": 2, "disagree": 0}, "on_each_pair's_order": {"agree": 1, "disagree": 0}}, "HSE06 against r²SCAN": {"on_each_member's_sign": {"agree": 2, "disagree": 0}, "on_each_pair's_order": {"agree": 1, "disagree": 0}, "mean_difference": 0.01, "mean_absolute_difference_as_percent_of_the_mean_size": 1.5, "mean_absolute_difference_in_changes_between_members_as_percent_of_their_mean_size": 3.2}, "PBEsol against r²SCAN": {"on_each_member's_sign": {"agree": 2, "disagree": 0}, "on_each_pair's_order": {"agree": 1, "disagree": 0}, "mean_difference": -0.055, "mean_absolute_difference_as_percent_of_the_mean_size": 4.2, "mean_absolute_difference_in_changes_between_members_as_percent_of_their_mean_size": 5.6}}}]}